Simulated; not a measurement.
{"formula": "Ba3Ge2Bi3", "space_group": "C2/m", "property": "orbital make-up of the electronic states", "method": {"name": "r²SCAN+rVV10, with Löwdin's projections of the states", "program": "our DFT code", "known_error": "In our tests on 61 crystals, our DFT code and VASP agreed within 0.05 eV on a centre and 1 point on a share nine times in ten, but another choice of orbitals often changes a share by 10 to 60% of itself, and typically moves a centre by 0.1 eV, or by 0.3 for an early metal's d and 0.7 for a metal's p."}, "notes": ["Our DFT code projects the states on free atoms' orbitals, made orthogonal by Löwdin's method, and our own script averages over energy, so counts and shares are approximate.", "A shell's centre is the mean energy of the middle 80% of its filled states, over all its element's atoms, and its marks are the means around their 10% and 90% points. Its count includes its share of the bonds, so a formally empty shell has one too.", "Energies are from the Fermi level, and states are counted down to −17 eV. A shell may have gaps between its marks, so its centre is a mean and needn't be a level. Weight in a distant band can pull a mark far out, and the centre too.", "Densities of states are of both spins, and are converged to about 5%, except beside narrow peaks and in dips. Those at the Fermi level are averaged over about 0.1 eV, so beside a steep edge they take in its tail.", "The rest of the states lies in shells that aren't named, such as most elements' outer s, or in no orbital, as between the atoms. Most metals' empty p shells aren't projected on, so their neighbours' counts and shares take in part of that weight.", "The empty d shell of Ba is projected on for the shares, and not for the counts.", "The d shell of Ba is wide enough to take in part of the neighbours' states, so its weight at the Fermi level can be too high.", "These states are calculated without spin–orbit coupling, which would split Ba 5p and Bi 6p."], "values": {"filled_shells": {"Ba 5p": {"electrons_per_atom": 6.0, "centre_eV": -13.87, "lower_mark_eV": -14.1, "upper_mark_eV": -13.3}, "Ge 4s": {"electrons_per_atom": 1.6, "centre_eV": -8.09, "lower_mark_eV": -10.9, "upper_mark_eV": -3.5}, "Ge 4p": {"electrons_per_atom": 3.1, "centre_eV": null, "lower_mark_eV": null, "upper_mark_eV": -0.6}, "Bi 6s": {"electrons_per_atom": 1.8, "centre_eV": -10.59, "lower_mark_eV": -11.8, "upper_mark_eV": -7.5}, "Bi 6p": {"electrons_per_atom": 4.0, "centre_eV": -2.02, "lower_mark_eV": -4.8, "upper_mark_eV": -0.7}}, "states_at_the_fermi_level_per_eV_per_atom": 0.4, "mean_states_per_eV_per_atom_in_ranges_from_the_fermi_level": {"−1.5 to 0 eV": 0.63, "−0.3 to 0 eV": 0.46, "0 to 0.3 eV": 0.38, "0 to 1.5 eV": 0.42}, "shares_at_the_fermi_level_percent": {"Bi 6p": 42, "Ge 4p": 25, "Ba 5d": 21, "Bi 6s": 4, "Ge 4s": 3, "the rest": 4}, "states_at_the_fermi_level_per_eV_per_atom_of_its_element": {"Ba 5d": 0.23, "Ge 4s": 0.052, "Ge 4p": 0.41, "Bi 6s": 0.041, "Bi 6p": 0.45}}, "structure": {"cell": {"a": 22.865, "b": 4.973, "c": 4.945, "beta": 92.28}, "sites": [["Ba", "2a", 0, 0, 0], ["Ba", "4i", 0.1638, 0, 0.4995], ["Ge", "4i", 0.2698, 0, 0.0225], ["Bi", "2d", 0, 0.5, 0.5], ["Bi", "4i", 0.3899, 0, 0.0055]], "relaxed_in": "r²SCAN+rVV10", "starting_structure": "a calculated one from the Alexandria database"}, "ground_state": {"method": "r²SCAN+rVV10", "program": "our DFT code", "energy_above_hull_meV_per_atom": 73, "magnetic_order": "none"}, "notes_on_the_results": {"notes": ["Part of Ge 4p lies far down, among the s bands, which pull its lower mark down to −7.9 eV, and can pull its centre too, which comes out at −2.50 eV, so neither is given as a value.", "Within 1.5 eV of the Fermi level the density of states, per eV and atom and averaged over about 0.1 eV, is highest (1.30) at the lower end of that range. Within 1.5 eV of the Fermi level it is lowest (0.28) at +0.65 eV."]}, "run_times": {"this_property": ["Our DFT code, r²SCAN+rVV10 single point with density of states, 2 runs (8 atoms, 7×7×7 k-mesh, 2,548-point k-mesh for the density of states): 89 to 96 s each on 16 vCPUs (AMD EPYC).", "Of these, the runs added for the analysis of the shells (methods run: r²SCAN+rVV10) used 26 vCPU-minutes.", "Of these, the runs added for the analysis of the Fermi level (methods run: r²SCAN+rVV10) used 24 vCPU-minutes.", "A calculation may also rest on runs that weren't added for it."]}}